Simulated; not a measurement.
{"series": "Core levels of the products of the adsorption of compounds of Mo on bare anatase TiO₂(101)", "what_changes": "the ligands", "about": "These values are gathered from the members' own records, and the series may have further members that aren't given here. A pair of members is compared in the methods that have both. The methods disagree on it if two put it in opposite orders, each by more than any stated margin, and it's otherwise too close to tell if one is within that margin. Signs are counted likewise. A percentage is null where the mean size is within the margin. Agreement between methods doesn't show that they're right.", "quantities": [{"quantity": "Mo 3d5/2 binding energy from the clean face's vacuum level, in eV", "methods_and_checks": ["Plane-wave PAW DFT in VASP 6.6.1, as the difference of total energies with and without a core hole, corrected on a surface for the hole's periodic images. Each functional takes the same structure, which r²SCAN+rVV10 in our DFT code relaxed, mostly from a learned potential's proposal. Each element's binding energies are tied to one measured line, so the functionals' agreement on their size shows little, and it's their changes between members that test them. The runs have a frozen core, and on our test molecules r²SCAN's 2p shifts of Al, Si, P and S were on average 6 to 7% larger than all-electron PySCF's, by up to 0.6 eV, and some metals' were off by as large a share or more. A small shift whose initial- and final-state parts nearly cancel can be off by a larger one. A member with unlike atoms of an element gives the sort that its note names. Unless the quantity names an element, that atom can be of another element from one member to the next, as the one that binds comes first. Outside metals each face has its own zero, its vacuum level, so a change of binding energy between faces includes that of their potentials, and spectra wouldn't show it as it stands. Members can differ in their site and coverage, and their own records have the known errors."], "members": [{"member": "MoOCl4", "note": "3d5/2 of Mo in Cl3MoO, bonded to O and 3 Cl, and to O of the surface; its own record has a doubt; its sort is unchecked against measurements. Its energy was slow to settle, probably as electrons drifted into a level that the hole pulls down, so every functional's value may include some or all of that transfer.", "r²SCAN": 238.3, "HSE06": 239.18, "PBEsol": 237.7}, {"member": "MoF6", "note": "3d5/2 of Mo in F5Mo, bonded to 5 F, and to O of the surface; its own record has a doubt; its sort is unchecked against measurements. Its energy was slow to settle, probably as electrons drifted into a level that the hole pulls down, so every functional's value may include some or all of that transfer. Its values, but for PBEsol's, are from a second start, which stops sooner, with less transfer of electrons, and where a transfer is real the first may be the better.", "HSE06": 241.23, "PBEsol": 239.33}]}, {"quantity": "shift of the named atom's line from the free molecule's, in eV", "methods_and_checks": ["Plane-wave PAW DFT in VASP 6.6.1, as the difference of total energies with and without a core hole, corrected on a surface for the hole's periodic images. Each functional takes the same structure, which r²SCAN+rVV10 in our DFT code relaxed, mostly from a learned potential's proposal. Each element's binding energies are tied to one measured line, so the functionals' agreement on their size shows little, and it's their changes between members that test them. The runs have a frozen core, and on our test molecules r²SCAN's 2p shifts of Al, Si, P and S were on average 6 to 7% larger than all-electron PySCF's, by up to 0.6 eV, and some metals' were off by as large a share or more. A small shift whose initial- and final-state parts nearly cancel can be off by a larger one. A member with unlike atoms of an element gives the sort that its note names. Unless the quantity names an element, that atom can be of another element from one member to the next, as the one that binds comes first. Outside metals each face has its own zero, its vacuum level, so a change of binding energy between faces includes that of their potentials, and spectra wouldn't show it as it stands. Members can differ in their site and coverage, and their own records have the known errors."], "members": [{"member": "MoOCl4", "note": "3d5/2 of Mo in Cl3MoO, bonded to O and 3 Cl, and to O of the surface; counted from free MoOCl4's Mo bonded to O and 4 Cl; its own record has a doubt; its sort is unchecked against measurements. Its energy was slow to settle, probably as electrons drifted into a level that the hole pulls down, so every functional's value may include some or all of that transfer.", "r²SCAN": -1.78, "HSE06": -1.61, "PBEsol": -1.83}, {"member": "MoF6", "note": "3d5/2 of Mo in F5Mo, bonded to 5 F, and to O of the surface; counted from free MoF6's Mo bonded to 6 F; its own record has a doubt; its sort is unchecked against measurements. Its energy was slow to settle, probably as electrons drifted into a level that the hole pulls down, so every functional's value may include some or all of that transfer. Its values, but for PBEsol's, are from a second start, which stops sooner, with less transfer of electrons, and where a transfer is real the first may be the better.", "HSE06": -3.6, "PBEsol": -3.58}]}, {"quantity": "shift from the substrate's own line, of a surface atom that the species has changed, in eV", "methods_and_checks": ["Plane-wave PAW DFT in VASP 6.6.1, as the difference of total energies with and without a core hole, corrected on a surface for the hole's periodic images. Each functional takes the same structure, which r²SCAN+rVV10 in our DFT code relaxed, mostly from a learned potential's proposal. Each element's binding energies are tied to one measured line, so the functionals' agreement on their size shows little, and it's their changes between members that test them. The runs have a frozen core, and on our test molecules r²SCAN's 2p shifts of Al, Si, P and S were on average 6 to 7% larger than all-electron PySCF's, by up to 0.6 eV, and some metals' were off by as large a share or more. A small shift whose initial- and final-state parts nearly cancel can be off by a larger one. A member with unlike atoms of an element gives the sort that its note names. Unless the quantity names an element, that atom can be of another element from one member to the next, as the one that binds comes first. Outside metals each face has its own zero, its vacuum level, so a change of binding energy between faces includes that of their potentials, and spectra wouldn't show it as it stands. Members can differ in their site and coverage, and their own records have the known errors."], "members": [{"member": "MoOCl4", "note": "2p3/2 of surface Ti bonded to 5 O, and to Cl of the species; its sort is unchecked against measurements", "r²SCAN": -0.18, "HSE06": -0.22, "PBEsol": -0.18}, {"member": "MoF6", "note": "2p3/2 of surface Ti bonded to 4 O, and to F of the species; its own record has a doubt; its sort is unchecked against measurements. Its energy was slow to settle, probably as electrons drifted into a level that the hole pulls down, so every functional's value may include some or all of that transfer.", "HSE06": 0.13, "PBEsol": 0.14}]}]}